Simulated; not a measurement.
{"formula": "BaRh2O6", "space_group": "P-31m", "property": "infrared spectrum", "method": {"name": "PBEsol+U (U = 3.5 eV on Rh), from the harmonic vibrations at Γ and the Born charges", "program": "dft", "known_error": "In our tests of r²SCAN on 200 measured infrared and Raman lines of 41 crystals, half of the frequencies were within 1.6% and nine in ten within 7%, soft ones worst, but no intensity was compared with a measurement; none of those tests was on a magnet or was in PBEsol+U."}, "notes": ["By symmetry, the optical modes are 2A1g + 4Eg, seen in Raman spectra alone; 3A2u + 4Eu, seen in infrared spectra alone; and A1u + 2A2g, seen in neither.", "Only a few kinds of bond are examined in naming a mode's motion, so it may also stretch others.", "The lines are at their harmonic, transverse frequencies. Stability away from Γ wasn't calculated. Intensities are areas, averaged over directions and for a mole of the formula as it's written. A relative one has the largest as 100, and is null where symmetry forbids the line. Brackets give the direction of the field that is absorbed. Only the main shares of the kinetic energy are given.", "HSE06, or a U, can also open a gap in a crystal that is really a metal, and an insulator's response then doesn't apply to it.", "The remaining notes are on the crystal's structure and ground state.", "Without a U, r²SCAN can turn an insulating oxide or halide with moments into a metal.", "r²SCAN can give a metal moments that are too large, or that the real one lacks, and can choose the wrong order."], "caution": "Some of these results are doubtful; see the notes after them.", "structure": {"cell": {"a": 5.231, "c": 5.592}, "sites": [["Ba", "1a", 0, 0, 0], ["Rh", "2d", "1/3", "2/3", 0.5], ["O", "6k", 0.3961, 0, 0.3056]], "relaxed_in": "r²SCAN", "starting_structure": "a calculated one from the Alexandria database"}, "values": {"infrared_active_lines": 7, "strongest_line_cm-1": null}, "ground_state": {"method": "r²SCAN", "program": "dft", "energy_above_hull_meV_per_atom": 38, "magnetic_order": "antiferromagnetic"}, "notes_on_the_results": {"notes": ["In r²SCAN the gap is under 0.3 eV, so the crystal was relaxed again in PBEsol+U, with a U of 3.5 eV on Rh. These results are for that crystal, and the structure that is given is the one from which it began. The new cell is 1.7% smaller, and its gap on the k-mesh is 0.16 eV. In PBEsol+U the least direct gap is only 0.16 eV, under our limit of 0.3 eV, below which the response to a field may not be converged. So the spectrum's numbers are only as calculated, and none but the number of lines counts as a value.", "The Born charges, as means over directions and each element's atoms, are 2.92 for Ba, 4.30 for Rh and −1.92 for O. A line's dipole needn't follow from the mean Born charges, since their principal values run from 2.37 to 4.02 for Ba, from 1.84 to 5.54 for Rh and from −3.48 to −0.74 for O.", "The crystal has no gap in r²SCAN, and a separate run found one of 1.43 eV in HSE06.", "The remaining notes are on the crystal's structure and ground state.", "Against the structure on which the magnetic orders were first compared, the lowest one's relaxation shifts atoms by up to 0.07 Å.", "The ground state leaves out spin–orbit coupling, which is strong on Rh, and can change or remove the moments, and with them the order and any gap."]}, "run_times": {"this_property": ["PBEsol+U single point, 14 runs (18 atoms, spin-polarised): from 8 s (32 k-points, light settings) to 94 s (48 k-points) on 4 vCPUs (Intel Xeon), summing to 8.2 min.", "PBEsol+U search for the lowest filling of the orbitals, 2 runs (18 atoms, 12 k-points, spin-polarised, light settings): 8 to 68 s each on 4 vCPUs (Intel Xeon).", "PBEsol+U relaxation (18 atoms, 75 k-points, spin-polarised, 5 steps): 11 s on 16 vCPUs (Intel Xeon).", "PBEsol+U single point with band energies, 2 runs (18 atoms, 196 k-points, spin-polarised): 9 s (bands at 16 k-points) and 16 s (bands at 69 k-points) on 16 vCPUs (Intel Xeon).", "PBEsol+U single point with band energies (18 atoms, 196 k-points, bands at 6 k-points, spin-polarised): 37 s on 4 vCPUs (Intel Xeon).", "PBEsol+U DFPT Γ-point phonons, permittivity and Born charges with their ground state (18 atoms, 196 k-points, 500-point k-mesh for the density and further k-points of its own for the field's response, spin-polarised): 4.4 min on 32 vCPUs (Intel Xeon).", "Together these used 3.2 vCPU-hours."]}}